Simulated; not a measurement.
{"formula": "SmZrF7", "space_group": "P2_1", "property": "electronic permittivity and Born charges", "method": {"name": "HSE06 perturbation theory, with the ions held, on the structure from r²SCAN", "program": "our DFT code", "known_error": "In our tests of HSE06 on 19 crystals without moments, the electronic permittivity was typically 2% from the measured one, and at worst 35% too low, but no tested crystal had 4f in the core."}, "notes": ["The indices and the reflectance, at normal incidence, hold well below the gap and above the vibrations, and the polarisability is by Clausius and Mossotti's relation. A single permittivity is a mean over directions, and the single index and the reflectance follow from the mean electronic permittivity. The principal indices are listed lowest first, and the birefringence is their spread.", "Tensors have x along a and y in the plane of a and b, and a Born tensor is that of the atom at its site's listed position, with a row for each direction of the field. An element's sites are numbered in the structure's order.", "The structure's stability wasn't tested in HSE06.", "The remaining notes are on the crystal's structure and ground state.", "Sm is calculated as trivalent, with its 4f electrons held in the core, so their moment and levels are left out. Its PAW file is pslibrary's, regenerated with an added f projector that was set by agreement with VASP.", "Sm's empty 4f level may really lie below the conduction band, and narrow the gap.", "The gap in r²SCAN is usually too narrow, unless a real 4f level lies inside it."], "caution": "The crystal's structure or ground state is in some doubt; see the notes after the results.", "values": {"electronic_permittivity": 2.14, "refractive_index": 1.46, "principal_refractive_indices": [1.459, 1.462, 1.468], "birefringence": 0.01, "reflectance_below_the_gap": 0.035, "electronic_polarisability_Å3_per_formula_unit": 9.57, "electronic_permittivity_tensor": [[2.13, 0, -0.01], [0, 2.14, 0], [-0.01, 0, 2.15]], "born_charges_e": [{"site": "Sm", "mean": 4.03, "tensor": [[3.92, 0.04, 0.02], [0.07, 4.05, 0.06], [-0.02, -0.06, 4.11]]}, {"site": "Zr", "mean": 4.75, "tensor": [[4.79, 0.01, -0.11], [-0.04, 4.69, 0.01], [-0.06, -0.03, 4.77]]}, {"site": "F1", "mean": -1.24, "tensor": [[-1.52, 0.85, 0.11], [0.9, -1.47, -0.09], [0.1, -0.09, -0.72]]}, {"site": "F2", "mean": -1.22, "tensor": [[-0.86, 0.31, -0.28], [0.31, -1.42, 0.66], [-0.23, 0.62, -1.38]]}, {"site": "F3", "mean": -1.24, "tensor": [[-1.47, -0.88, 0.14], [-0.85, -1.54, 0.09], [0.13, 0.08, -0.72]]}, {"site": "F4", "mean": -1.31, "tensor": [[-0.66, -0.01, 0.06], [0, -0.64, 0.03], [0.05, 0.03, -2.63]]}, {"site": "F5", "mean": -1.19, "tensor": [[-0.89, 0.01, 0.42], [0.01, -0.65, -0.01], [0.4, 0.01, -2.03]]}, {"site": "F6", "mean": -1.29, "tensor": [[-1.67, -0.95, -0.18], [-0.95, -1.51, -0.16], [-0.19, -0.17, -0.7]]}, {"site": "F7", "mean": -1.28, "tensor": [[-1.62, 0.91, -0.19], [0.96, -1.52, 0.19], [-0.18, 0.18, -0.7]]}]}, "structure": {"cell": {"a": 6.164, "b": 5.81, "c": 8.331, "beta": 102.7}, "sites": [["Sm", "2a", 0.155, 0, 0.1873], ["Zr", "2a", 0.3128, 0.9908, 0.7249], ["F", "2a", 0.0666, 0.2231, 0.711], ["F", "2a", 0.0526, 0.3098, 0.0247], ["F", "2a", 0.1014, 0.7215, 0.7088], ["F", "2a", 0.2637, -0.0015, 0.4786], ["F", "2a", 0.3579, 0.9856, 0.9715], ["F", "2a", 0.4484, 0.2519, 0.2676], ["F", "2a", 0.4418, 0.728, 0.2551]], "relaxed_in": "r²SCAN", "starting_structure": "a measured one from the Crystallography Open Database"}, "ground_state": {"method": "r²SCAN", "program": "our DFT code", "energy_above_hull_meV_per_atom": 27, "magnetic_order_without_4f_moments": "none"}, "notes_on_the_results": {"notes": ["The remaining notes are on the crystal's structure and ground state.", "Another structure of this formula, one from the Materials Project in space group P2_1/c, lies 5 meV per atom below the crystal."]}, "run_times": {"this_property": ["Our DFT code, HSE06 single point (18 atoms, 12 k-points): 57 s on 16 vCPUs (AMD EPYC).", "Our DFT code, HSE06 DFPT permittivity and Born charges with their ground state (18 atoms, 12 k-points): 5.4 min on 16 vCPUs (AMD EPYC).", "Together these used 1.7 vCPU-hours."]}}